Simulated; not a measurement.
{"material": "ScNi₂ on AlGaN₂(0001)", "family": "contacts to nitride semiconductors", "design": {"semiconductor": "AlGaN2", "face": "(0001)", "contact": "ScNi2"}, "name": "ScNi₂ on AlGaN₂(0001)", "semiconductor": "AlGaN2", "semiconductor_face": "(0001)", "contact": "ScNi2", "contact_structure": "relaxed from COD 1522484", "contact_space_group": "Fd-3m", "spin": "none, so any magnetic order is left out", "terminating_element": null, "segregated_element": null, "method": "Periodic cells of alternating semiconductor and contact, each with two interfaces and its own orientation of the contact, which takes the strain. The learned potential PET-MAD chose each cell's endings and arrangement. Our DFT code then relaxed all but the semiconductor's middle in r²SCAN (PAW, 480 eV). A barrier joins r²SCAN's Fermi level to the bulk's HSE06 band edges through the electrostatic potential in that middle, with spin–orbit coupling in the valence edge. It is the named face's, and the interface energy is the mean of that face's and the opposite one's. The interface energy is against the bulk semiconductor and the strained contact, whose strain energy is the learned potential's, at the chemical potentials given, which are in the middle of any range that is left free, and against the pure element for any added atoms. That with no reservoir has each cell at the potentials that favour it least, of those that the two crystals allow with the difference between the two mixed elements held as given. A relaxation has settled once its forces are under 0.12 eV/Å and the next step promises under 0.03 eV, or once they are under 0.35 eV/Å and two steps have gained under 0.03 eV.", "check_against_measurements": {"summary": "This method failed its comparison with measurements on such contacts. Against published electron barriers of 13 contacts on GaN and AlN, it was 1.16 eV off (root mean square), though studies of n-type and p-type layers differ by more than that among themselves. Within one study, the difference between two contacts was 1.00 eV off, which is worse than the 0.42 eV of predicting none. AlGaN₂, BN, most compounds and interface energies are unchecked. That comparison came before the search was made to favour stoichiometric faces, and a rerun of most of its cases was still worse than predicting none. The calculated gaps of GaN and AlN are 3.15 and 5.61 eV, against a measured 3.43 (Liu et al., MRS Proceedings) and 6.02 (Physical Review B 82, 075208, 2010). So these values are this method's, and aren't known to be a real contact's.", "properties": {}}, "notes": ["across this face the ordered alloy is a stack of pure planes, and each face is tried with only three of its four endings, so which parent compound's layer the contact meets, and a surplus of up to a plane, needn't be a preference", "on this polar face the barrier is rough, as the potential's slope in the semiconductor's middle is followed in a straight line to the face", "every interface is clean and at 0 K; the search lets the outer 3 to 4 Å of each crystal mix, which for a reactive metal can take up most or all of the contact, as that may be only 11 Å thick", "the search is short and can miss the lowest arrangement, and the barriers have no image lowering or band bending", "the k-mesh is shifted to leave out the zone's centre, so states at a band's very edge aren't sampled; a negative barrier means that the Fermi level lies in the band, and its size is rough", "VASP supplied the band edges' small steps from the k-mesh to the true extrema, and the spin–orbit shift", "the two mixed elements' chemical potentials differ as the energies of formation of AlN and GaN do, or as nearly as the contact allows", "in choosing the cells, any more or less N than a stoichiometric face has was priced at whichever end of the semiconductor's range of chemical potentials favours it least", "AlGaN₂ is an ordered crystal, which stands for the alloy with equal parts", "the search could add or remove outer atoms, so the element that meets the contact needn't be the one that usually ends this face"], "caution": "Some of these results are doubtful; see the notes after them.", "electron_barrier_eV": 0.59, "hole_barrier_eV": 3.59, "hse06_band_gap_eV": 4.18, "interface_energy_J_per_m2": 0.3, "interface_energy_with_no_reservoir_J_per_m2": 1.43, "values_are": "means over the cells", "cells_without_a_result": 0, "barrier_standard_error_eV": 0.88, "barrier_standard_error_is": "from these cells' scatter", "chemical_potentials_against_the_elements_eV": {"Al": -2.6, "Ga": -0.65, "N": -0.65, "Sc": -0.75, "Ni": -0.38}, "cells": [{"contact_face": "(111)", "contact_strains_percent": [-0.8, -0.8], "area_angstrom2": 60.0, "formula": "Al28Ga35N69Ni38Sc24", "electron_barrier_eV": 1.47, "hole_barrier_eV": 2.72, "interface_energy_J_per_m2": 0.15, "rough_electron_barrier_at_the_opposite_face_eV": 1.4, "k_mesh": [4, 4, 1], "largest_force_eV_per_angstrom": 0.022, "relaxation_settled": true, "thickest_mixed_layer_angstrom": 0.5, "contact_atoms": 62, "contact_atoms_over_3.6_angstrom_from_the_semiconductors": 39, "structure_from_the_learned_potential": {"lattice_angstrom": [[-1.573, 8.172, 0.0], [-6.291, -5.448, 0.0], [-0.025, -3.726, 38.061]], "species": ["Ni", "Ni", "Ni", "Ni", "Ni", "Ni", "Ni", "Ni", "Ni", "Sc", "Sc", "Sc", "Ni", "Ni", "Ni", "Sc", "Sc", "N", "N", "N", "N", "N", "N", "N", "Ga", "Ga", "Ga", "Ga", "Ga", "Ga", "Ga", "N", "N", "N", "N", "N", "N", "N", "Al", "Al", "Al", "Al", "Al", "Al", "Al", "N", "N", "N", "N", "N", "N", "N", "Ga", "Ga", "Ga", "Ga", "Ga", "Ga", "Ga", "N", "N", "N", "N", "N", "N", "N", "Al", "Al", "Al", "Al", "Al", "Al", "Al", "N", "N", "N", "N", "N", "N", "N", "Ga", "Ga", "Ga", "Ga", "Ga", "Ga", "Ga", "N", "N", "N", "N", "N", "N", "N", "Al", "Al", "Al", "Al", "Al", "Al", "Al", "N", "N", "N", "N", "N", "N", "N", "Ga", "Ga", "Ga", "Ga", "Ga", "Ga", "Ga", "Al", "N", "N", "N", "N", "N", "N", "N", "Al", "Al", "Al", "Al", "Al", "Al", "Ga", "Ga", "N", "N", "N", "N", "N", "N", "N", "Ga", "Ga", "Ga", "Ga", "Ga", "Sc", "Sc", "N", "N", "N", "N", "N", "N", "Sc", "Sc", "Sc", "Ni", "Ni", "Sc", "Sc", "Ni", "Ni", "Ni", "Ni", "Ni", "Ni", "Ni", "Ni", "Ni", "Sc", "Sc", "Sc", "Ni", "Ni", "Ni", "Sc", "Sc", "Sc", "Ni", "Ni", "Ni", "Ni", "Ni", "Ni", "Ni", "Ni", "Ni", "Sc", "Sc", "Sc", "Ni", "Ni", "Ni", "Sc", "Sc", "Sc"], "cartesian_positions_angstrom": [[-5.013, -3.2, -14.52], [-3.395, 1.397, -14.514], [-4.975, 3.213, -14.51], [-1.809, -0.488, -14.527], [-7.307, 2.698, -14.514], [-4.235, -0.917, -14.52], [-1.821, 5.913, -14.392], [-2.643, 3.628, -14.385], [-6.542, -1.388, -14.384], [-6.212, 0.414, -12.624], [-3.545, 5.3, -12.624], [-1.248, 2.444, -12.622], [-4.862, -2.024, -12.519], [-4.035, 2.495, -12.509], [-2.117, 7.691, -12.518], [-3.144, -0.007, -12.36], [-6.29, 3.629, -12.002], [-7.819, 2.736, -10.632], [-4.755, 2.754, -10.626], [-4.728, -2.774, -10.629], [-6.294, -0.004, -10.544], [-3.142, 5.446, -10.544], [-1.575, 2.726, -10.542], [-3.147, -0.002, -10.323], [-1.573, 4.539, -9.885], [-4.746, -0.942, -9.857], [-3.16, 1.853, -9.855], [-1.532, -0.917, -9.857], [-6.281, 1.766, -9.812], [-4.682, 4.571, -9.812], [-6.337, -3.618, -9.813], [-1.572, 4.539, -7.922], [-4.735, -0.934, -7.904], [-3.158, 1.842, -7.902], [-1.543, -0.911, -7.904], [-6.284, 1.82, -7.896], [-4.725, 4.543, -7.896], [-6.29, -3.641, -7.896], [-3.146, -0.001, -7.356], [-1.583, 2.733, -7.311], [-6.294, -0.014, -7.311], [-3.132, 5.452, -7.311], [-1.571, 8.166, -7.292], [-4.723, -2.724, -7.292], [-4.715, 2.728, -7.292], [-4.72, -2.726, -5.423], [-6.293, 0.001, -5.434], [-3.146, 0.0, -5.458], [-4.721, 2.726, -5.423], [0.001, 0.002, -5.423], [-1.572, 2.725, -5.434], [-3.146, 5.447, -5.434], [-6.293, -3.63, -4.746], [-1.574, 4.541, -4.75], [-4.715, -0.903, -4.756], [-6.292, 1.815, -4.746], [-1.579, -0.906, -4.756], [-3.144, 1.811, -4.757], [-4.717, 4.542, -4.747], [-6.291, -3.632, -2.798], [-1.573, 4.54, -2.798], [-4.718, -0.908, -2.798], [-6.291, 1.816, -2.798], [-1.573, -0.908, -2.798], [-3.145, 1.816, -2.798], [-4.718, 4.54, -2.798], [-4.718, -2.724, -2.226], [-6.291, 0.0, -2.226], [-3.145, 0.0, -2.226], [-4.718, 2.724, -2.226], [0.0, 0.0, -2.226], [-1.573, 2.724, -2.226], [-3.145, 5.448, -2.226], [-4.718, -2.724, -0.334], [-6.291, 0.0, -0.334], [-3.145, 0.0, -0.334], [-4.718, 2.724, -0.334], [0.0, 0.0, -0.334], [-1.573, 2.724, -0.334], [-3.145, 5.448, -0.334], [-6.291, -3.632, 0.334], [-1.573, 4.54, 0.334], [-4.718, -0.908, 0.334], [-6.291, 1.816, 0.334], [-1.573, -0.908, 0.334], [-3.145, 1.816, 0.334], [-4.718, 4.54, 0.334], [-6.291, -3.632, 2.3], [-1.573, 4.54, 2.3], [-4.718, -0.908, 2.3], [-6.291, 1.816, 2.3], [-1.573, -0.908, 2.3], [-3.145, 1.816, 2.3], [-4.718, 4.54, 2.3], [-4.718, -2.724, 2.872], [-6.291, 0.0, 2.872], [-3.145, 0.0, 2.872], [-4.718, 2.724, 2.872], [0.0, 0.0, 2.872], [-1.573, 2.724, 2.872], [-3.145, 5.448, 2.872], [-4.722, -2.726, 4.772], [-6.288, 0.001, 4.774], [-3.151, 0.005, 4.781], [-4.71, 2.72, 4.772], [-0.007, -0.004, 4.768], [-1.574, 2.723, 4.776], [-3.146, 5.459, 4.768], [-6.294, -3.642, 5.421], [-1.577, 4.545, 5.411], [-4.718, -0.911, 5.428], [-6.292, 1.823, 5.414], [-1.58, -0.901, 5.436], [-3.14, 1.818, 5.443], [-4.714, 4.539, 5.404], [-1.515, 2.76, 7.952], [-4.706, 4.535, 7.362], [-6.286, 1.831, 7.382], [-1.596, -0.893, 7.419], [-4.726, -0.929, 7.421], [-6.289, -3.662, 7.395], [-1.579, 4.556, 7.377], [-3.121, 1.828, 7.451], [-6.304, 0.022, 7.918], [-3.158, 5.457, 7.942], [-4.721, 2.74, 7.947], [-3.174, 0.005, 7.996], [-4.707, -2.777, 7.917], [-1.577, 8.141, 7.979], [-3.019, 2.051, 10.352], [-1.606, 4.767, 10.624], [-6.319, 0.05, 9.795], [-3.208, 5.495, 9.829], [-4.699, 2.765, 9.845], [-4.715, -2.887, 9.815], [-3.277, 0.046, 9.941], [-7.872, 2.598, 9.908], [-1.398, 2.829, 9.883], [-4.999, -1.151, 10.367], [-6.246, -3.807, 10.561], [-1.665, -0.897, 10.57], [-4.686, 4.54, 10.6], [-6.219, 1.803, 10.624], [-3.914, 0.378, 12.025], [-1.084, 3.164, 12.69], [-5.247, -1.258, 12.46], [-2.127, -0.754, 12.498], [-4.509, 4.532, 12.518], [-5.725, 1.604, 12.517], [-6.262, -4.051, 12.525], [-2.76, 2.029, 12.405], [-4.691, -3.086, 13.416], [-3.027, 5.695, 13.255], [-4.267, 2.801, 13.536], [-6.906, 2.62, 13.691], [-3.616, -0.99, 13.92], [-6.136, 0.098, 13.922], [-1.505, 0.668, 13.822], [-2.279, 4.88, 15.616], [-7.064, -2.346, 15.551], [-1.59, 7.153, 15.666], [-5.58, -4.2, 15.711], [-2.348, -1.411, 15.781], [-4.757, -1.827, 15.802], [-3.932, 0.417, 15.746], [-5.562, 2.174, 15.757], [-3.048, 2.635, 15.82], [-1.565, 0.806, 17.066], [-6.314, -0.09, 17.088], [-4.725, 4.47, 16.77], [-5.851, -2.824, 17.664], [-4.212, 1.735, 17.702], [-2.602, 6.229, 17.664], [-3.673, -1.038, 18.16], [-2.164, 3.547, 18.166], [-6.795, 2.672, 18.143], [-6.052, -1.462, 19.63], [-4.482, 3.085, 19.652], [-1.327, -0.559, 19.657], [-4.482, -3.27, 19.616], [-2.906, 1.265, 19.684], [-1.332, 5.8, 19.644], [-0.551, 1.717, 19.68], [-5.266, 0.815, 19.643], [-3.691, 5.345, 19.626], [-3.686, -0.997, 21.114], [-2.116, 3.524, 21.121], [-6.851, 2.629, 21.11], [-1.593, 0.797, 21.684], [-6.309, -0.104, 21.588], [-4.752, 4.457, 21.589], [-5.77, -2.805, 22.276], [-4.245, 1.728, 22.277], [-2.641, 6.23, 22.276]]}, "structure_relaxed_in_r2scan": {"lattice_angstrom": [[-1.573, 8.172, 0.0], [-6.291, -5.448, 0.0], [-0.021, -3.718, 38.063]], "species": ["Ni", "Ni", "Ni", "Ni", "Ni", "Ni", "Ni", "Ni", "Ni", "Sc", "Sc", "Sc", "Ni", "Ni", "Ni", "Sc", "Sc", "N", "N", "N", "N", "N", "N", "N", "Ga", "Ga", "Ga", "Ga", "Ga", "Ga", "Ga", "N", "N", "N", "N", "N", "N", "N", "Al", "Al", "Al", "Al", "Al", "Al", "Al", "N", "N", "N", "N", "N", "N", "N", "Ga", "Ga", "Ga", "Ga", "Ga", "Ga", "Ga", "N", "N", "N", "N", "N", "N", "N", "Al", "Al", "Al", "Al", "Al", "Al", "Al", "N", "N", "N", "N", "N", "N", "N", "Ga", "Ga", "Ga", "Ga", "Ga", "Ga", "Ga", "N", "N", "N", "N", "N", "N", "N", "Al", "Al", "Al", "Al", "Al", "Al", "Al", "N", "N", "N", "N", "N", "N", "N", "Ga", "Ga", "Ga", "Ga", "Ga", "Ga", "Ga", "Al", "N", "N", "N", "N", "N", "N", "N", "Al", "Al", "Al", "Al", "Al", "Al", "Ga", "Ga", "N", "N", "N", "N", "N", "N", "N", "Ga", "Ga", "Ga", "Ga", "Ga", "Sc", "Sc", "N", "N", "N", "N", "N", "N", "Sc", "Sc", "Sc", "Ni", "Ni", "Sc", "Sc", "Ni", "Ni", "Ni", "Ni", "Ni", "Ni", "Ni", "Ni", "Ni", "Sc", "Sc", "Sc", "Ni", "Ni", "Ni", "Sc", "Sc", "Sc", "Ni", "Ni", "Ni", "Ni", "Ni", "Ni", "Ni", "Ni", "Ni", "Sc", "Sc", "Sc", "Ni", "Ni", "Ni", "Sc", "Sc", "Sc"], "cartesian_positions_angstrom": [[-4.995, -3.178, -14.511], [-3.421, 1.397, -14.506], [-4.974, 3.2, -14.5], [-1.799, -0.457, -14.512], [-7.316, 2.712, -14.511], [-4.21, -0.933, -14.509], [-1.822, 5.919, -14.391], [-2.647, 3.638, -14.38], [-6.537, -1.38, -14.384], [-6.224, 0.417, -12.626], [-3.541, 5.31, -12.62], [-1.25, 2.468, -12.622], [-4.834, -2.038, -12.478], [-4.062, 2.487, -12.476], [-2.108, 7.729, -12.489], [-3.147, 0.005, -12.373], [-6.292, 3.632, -12.087], [-7.813, 2.735, -10.584], [-4.754, 2.76, -10.58], [-4.732, -2.774, -10.581], [-6.295, 0.011, -10.527], [-3.152, 5.438, -10.524], [-1.561, 2.723, -10.524], [-3.145, 0.0, -10.315], [-1.572, 4.541, -9.898], [-4.748, -0.941, -9.875], [-3.159, 1.859, -9.873], [-1.528, -0.917, -9.876], [-6.279, 1.783, -9.814], [-4.696, 4.566, -9.813], [-6.325, -3.628, -9.814], [-1.572, 4.54, -7.907], [-4.735, -0.928, -7.893], [-3.154, 1.841, -7.892], [-1.546, -0.913, -7.893], [-6.284, 1.819, -7.875], [-4.725, 4.544, -7.874], [-6.291, -3.64, -7.875], [-3.145, -0.0, -7.369], [-1.582, 2.733, -7.318], [-6.294, -0.013, -7.318], [-3.133, 5.451, -7.318], [-1.572, 8.165, -7.298], [-4.724, -2.722, -7.298], [-4.713, 2.727, -7.298], [-4.718, -2.726, -5.412], [-6.292, -0.0, -5.423], [-3.145, -0.0, -5.45], [-4.719, 2.724, -5.412], [0.001, 0.0, -5.412], [-1.572, 2.725, -5.424], [-3.145, 5.446, -5.424], [-6.293, -3.631, -4.755], [-1.573, 4.54, -4.758], [-4.714, -0.903, -4.765], [-6.291, 1.814, -4.755], [-1.579, -0.907, -4.765], [-3.143, 1.81, -4.765], [-4.716, 4.541, -4.755], [-6.291, -3.632, -2.798], [-1.573, 4.54, -2.798], [-4.718, -0.908, -2.798], [-6.291, 1.816, -2.798], [-1.573, -0.908, -2.798], [-3.145, 1.816, -2.798], [-4.718, 4.54, -2.798], [-4.718, -2.724, -2.226], [-6.291, 0.0, -2.226], [-3.145, 0.0, -2.226], [-4.718, 2.724, -2.226], [0.0, 0.0, -2.226], [-1.573, 2.724, -2.226], [-3.145, 5.448, -2.226], [-4.718, -2.724, -0.334], [-6.291, 0.0, -0.334], [-3.145, 0.0, -0.334], [-4.718, 2.724, -0.334], [0.0, 0.0, -0.334], [-1.573, 2.724, -0.334], [-3.145, 5.448, -0.334], [-6.291, -3.632, 0.334], [-1.573, 4.54, 0.334], [-4.718, -0.908, 0.334], [-6.291, 1.816, 0.334], [-1.573, -0.908, 0.334], [-3.145, 1.816, 0.334], [-4.718, 4.54, 0.334], [-6.291, -3.632, 2.3], [-1.573, 4.54, 2.3], [-4.718, -0.908, 2.3], [-6.291, 1.816, 2.3], [-1.573, -0.908, 2.3], [-3.145, 1.816, 2.3], [-4.718, 4.54, 2.3], [-4.718, -2.724, 2.872], [-6.291, 0.0, 2.872], [-3.145, 0.0, 2.872], [-4.718, 2.724, 2.872], [0.0, 0.0, 2.872], [-1.573, 2.724, 2.872], [-3.145, 5.448, 2.872], [-4.724, -2.726, 4.764], [-6.289, -0.001, 4.766], [-3.152, 0.004, 4.772], [-4.712, 2.718, 4.764], [-0.007, -0.005, 4.761], [-1.576, 2.721, 4.767], [-3.149, 5.458, 4.76], [-6.296, -3.643, 5.426], [-1.58, 4.543, 5.415], [-4.719, -0.912, 5.436], [-6.293, 1.821, 5.42], [-1.583, -0.9, 5.442], [-3.142, 1.815, 5.45], [-4.716, 4.538, 5.41], [-1.524, 2.756, 7.965], [-4.714, 4.533, 7.355], [-6.29, 1.828, 7.374], [-1.6, -0.893, 7.409], [-4.731, -0.927, 7.411], [-6.293, -3.662, 7.385], [-1.586, 4.554, 7.366], [-3.129, 1.824, 7.434], [-6.313, 0.018, 7.932], [-3.165, 5.455, 7.952], [-4.723, 2.737, 7.963], [-3.18, 0.004, 8.018], [-4.713, -2.775, 7.935], [-1.579, 8.14, 7.992], [-3.019, 2.062, 10.398], [-1.631, 4.772, 10.654], [-6.336, 0.044, 9.793], [-3.221, 5.493, 9.821], [-4.7, 2.765, 9.848], [-4.725, -2.89, 9.82], [-3.279, 0.043, 9.95], [-7.866, 2.592, 9.902], [-1.4, 2.818, 9.869], [-5.05, -1.171, 10.416], [-6.258, -3.815, 10.578], [-1.657, -0.905, 10.577], [-4.693, 4.541, 10.613], [-6.208, 1.788, 10.638], [-3.864, 0.332, 12.04], [-1.088, 3.179, 12.753], [-5.258, -1.264, 12.45], [-2.074, -0.776, 12.488], [-4.513, 4.527, 12.523], [-5.709, 1.577, 12.51], [-6.258, -4.034, 12.508], [-2.756, 2.018, 12.396], [-4.705, -3.086, 13.438], [-3.009, 5.676, 13.286], [-4.266, 2.778, 13.532], [-6.887, 2.587, 13.698], [-3.555, -1.01, 13.919], [-6.056, 0.098, 13.977], [-1.455, 0.656, 13.839], [-2.234, 4.873, 15.632], [-7.03, -2.343, 15.519], [-1.554, 7.151, 15.69], [-5.553, -4.211, 15.742], [-2.315, -1.413, 15.799], [-4.715, -1.809, 15.816], [-3.899, 0.414, 15.761], [-5.534, 2.178, 15.775], [-3.016, 2.638, 15.825], [-1.543, 0.812, 17.094], [-6.288, -0.074, 17.138], [-4.703, 4.468, 16.824], [-5.835, -2.798, 17.652], [-4.184, 1.74, 17.696], [-2.581, 6.23, 17.663], [-3.648, -1.04, 18.2], [-2.134, 3.548, 18.198], [-6.769, 2.688, 18.185], [-6.039, -1.448, 19.646], [-4.462, 3.095, 19.661], [-1.304, -0.549, 19.671], [-4.467, -3.258, 19.625], [-2.888, 1.271, 19.68], [-1.311, 5.817, 19.655], [-0.533, 1.729, 19.682], [-5.243, 0.827, 19.66], [-3.672, 5.36, 19.637], [-3.683, -0.994, 21.13], [-2.117, 3.549, 21.132], [-6.825, 2.639, 21.122], [-1.584, 0.813, 21.689], [-6.297, -0.084, 21.615], [-4.739, 4.468, 21.593], [-5.78, -2.81, 22.274], [-4.204, 1.732, 22.279], [-2.632, 6.267, 22.283]]}}, {"contact_face": "(111)", "contact_strains_percent": [-0.8, -0.8], "area_angstrom2": 60.0, "formula": "Al28Ga26N62Ni39Sc25", "electron_barrier_eV": -0.29, "hole_barrier_eV": 4.47, "interface_energy_J_per_m2": 0.45, "rough_electron_barrier_at_the_opposite_face_eV": 1.81, "depth_of_the_deepest_atom_whose_bonding_differs_from_the_bulks_angstrom": 5.6, "k_mesh": [4, 4, 1], "largest_force_eV_per_angstrom": 0.097, "relaxation_settled": true, "thickest_mixed_layer_angstrom": 1.8, "contact_atoms": 64, "contact_atoms_over_3.6_angstrom_from_the_semiconductors": 38, "structure_from_the_learned_potential": {"lattice_angstrom": [[-1.573, 8.172, 0.0], [-6.291, -5.448, 0.0], [-1.01, -1.14, 35.65]], "species": ["Ni", "Ni", "Ni", "Ni", "Ni", "Ni", "Ni", "Ni", "Ni", "Sc", "Sc", "Ni", "Ni", "Ni", "Sc", "Sc", "Sc", "N", "N", "N", "N", "N", "N", "N", "Sc", "Ga", "Ga", "Ga", "Ga", "Ga", "N", "N", "N", "N", "N", "N", "N", "Al", "Al", "Al", "Al", "Al", "Al", "Al", "N", "N", "N", "N", "N", "N", "N", "Ga", "Ga", "Ga", "Ga", "Ga", "Ga", "Ga", "N", "N", "N", "N", "N", "N", "N", "Al", "Al", "Al", "Al", "Al", "Al", "Al", "N", "N", "N", "N", "N", "N", "N", "Ga", "Ga", "Ga", "Ga", "Ga", "Ga", "Ga", "N", "N", "N", "N", "N", "N", "N", "Al", "Al", "Al", "Al", "Al", "Al", "Al", "N", "N", "N", "N", "N", "N", "N", "Ga", "Ga", "Ga", "Ga", "Ga", "Ga", "Ga", "Al", "Al", "Al", "N", "N", "N", "N", "N", "N", "Al", "Al", "Al", "Al", "N", "Sc", "Sc", "N", "N", "N", "N", "N", "Sc", "Sc", "Sc", "Ni", "N", "Ni", "Ni", "Sc", "Sc", "Ni", "Ni", "Ni", "Ni", "Ni", "Ni", "Ni", "Ni", "Ni", "Sc", "Sc", "Sc", "Ni", "Ni", "Ni", "Sc", "Sc", "Sc", "Ni", "Ni", "Ni", "Ni", "Ni", "Ni", "Ni", "Ni", "Ni", "Sc", "Sc", "Sc", "Ni", "Ni", "Ni", "Sc", "Sc", "Sc"], "cartesian_positions_angstrom": [[-3.784, 3.04, -14.401], [-6.136, 2.615, -14.415], [-5.265, -1.513, -14.319], [-0.605, -0.472, -14.31], [-6.767, 0.308, -14.265], [-5.337, 4.863, -14.29], [-2.954, -0.942, -14.214], [-1.293, 3.517, -14.221], [-2.163, 1.312, -14.283], [-6.034, -3.733, -12.543], [-4.433, 0.775, -12.416], [-5.212, 3.358, -12.489], [-1.883, 0.106, -12.282], [-6.193, -1.073, -12.236], [-1.459, 6.561, -12.095], [-2.714, 3.545, -12.02], [-3.252, -2.243, -11.876], [-4.377, 2.462, -11.084], [-5.112, -2.468, -10.944], [-2.928, 5.519, -10.909], [-0.082, 0.156, -10.761], [-6.284, 0.208, -10.636], [-3.151, -0.121, -10.646], [-1.594, 2.792, -10.447], [-6.078, 2.214, -9.91], [-4.808, -0.871, -9.846], [-1.55, -0.945, -9.855], [-3.084, 1.751, -9.837], [-6.314, -3.518, -9.81], [-1.543, 4.648, -9.794], [-1.562, -0.919, -7.944], [-4.732, -0.912, -7.935], [-3.158, 1.794, -7.918], [-6.281, -3.631, -7.909], [-1.566, 4.572, -7.895], [-6.273, 1.839, -7.861], [-4.73, 4.513, -7.854], [-4.665, -2.757, -7.325], [-3.207, 5.411, -7.334], [-1.576, 2.736, -7.324], [-3.15, -0.017, -7.323], [-6.287, 0.036, -7.296], [-7.85, 2.714, -7.298], [-4.712, 2.772, -7.27], [-4.729, -2.716, -5.43], [-6.29, -0.002, -5.425], [-3.145, -0.009, -5.449], [-4.708, 2.714, -5.393], [-0.009, 0.007, -5.427], [-1.58, 2.726, -5.449], [-3.141, 5.456, -5.436], [-6.292, -3.623, -4.759], [-1.578, 4.544, -4.761], [-4.721, -0.912, -4.755], [-6.291, 1.818, -4.757], [-1.573, -0.913, -4.755], [-3.142, 1.808, -4.753], [-4.718, 4.546, -4.77], [-6.291, -3.632, -2.798], [-1.573, 4.54, -2.798], [-4.718, -0.908, -2.798], [-6.291, 1.816, -2.798], [-1.573, -0.908, -2.798], [-3.145, 1.816, -2.798], [-4.718, 4.54, -2.798], [-4.718, -2.724, -2.226], [-6.291, 0.0, -2.226], [-3.145, 0.0, -2.226], [-4.718, 2.724, -2.226], [0.0, 0.0, -2.226], [-1.573, 2.724, -2.226], [-3.145, 5.448, -2.226], [-4.718, -2.724, -0.334], [-6.291, 0.0, -0.334], [-3.145, 0.0, -0.334], [-4.718, 2.724, -0.334], [0.0, 0.0, -0.334], [-1.573, 2.724, -0.334], [-3.145, 5.448, -0.334], [-6.291, -3.632, 0.334], [-1.573, 4.54, 0.334], [-4.718, -0.908, 0.334], [-6.291, 1.816, 0.334], [-1.573, -0.908, 0.334], [-3.145, 1.816, 0.334], [-4.718, 4.54, 0.334], [-6.291, -3.632, 2.3], [-1.573, 4.54, 2.3], [-4.718, -0.908, 2.3], [-6.291, 1.816, 2.3], [-1.573, -0.908, 2.3], [-3.145, 1.816, 2.3], [-4.718, 4.54, 2.3], [-4.718, -2.724, 2.872], [-6.291, 0.0, 2.872], [-3.145, 0.0, 2.872], [-4.718, 2.724, 2.872], [0.0, 0.0, 2.872], [-1.573, 2.724, 2.872], [-3.145, 5.448, 2.872], [-4.648, -2.662, 4.758], [-6.247, -0.039, 4.802], [-3.192, -0.018, 4.769], [-4.731, 2.737, 4.759], [0.015, -0.022, 4.939], [-1.604, 2.742, 4.902], [-3.19, 5.436, 4.772], [-6.196, -3.545, 5.235], [-1.59, 4.655, 5.374], [-4.691, -0.918, 5.594], [-6.182, 1.74, 5.41], [-1.68, -0.946, 5.369], [-3.246, 1.755, 5.387], [-4.748, 4.512, 5.474], [-1.588, 2.702, 7.114], [-3.322, 5.466, 7.901], [-7.825, 2.78, 7.07], [-1.642, 4.534, 7.39], [-6.267, -3.577, 7.256], [-1.525, -0.901, 7.374], [-3.166, 1.815, 7.371], [-4.824, 4.505, 7.424], [-6.298, 1.809, 7.467], [-6.283, -0.025, 8.09], [-4.704, 2.709, 8.154], [-4.788, -2.737, 8.167], [-2.947, 0.124, 8.239], [-4.634, -0.872, 7.608], [-2.092, 3.855, 9.744], [-1.905, 7.078, 9.624], [-2.084, 0.4, 9.913], [-6.773, -0.051, 9.854], [-5.053, -2.917, 9.985], [-4.273, 2.739, 9.961], [-3.278, 5.561, 9.823], [-5.451, -1.124, 11.043], [-6.602, -4.041, 10.928], [-4.857, 4.58, 10.938], [-5.78, 2.208, 11.13], [-7.571, 2.23, 11.488], [-2.557, -1.039, 11.298], [-1.469, 3.228, 11.918], [-3.323, 1.467, 11.399], [-1.834, 5.748, 12.044], [-7.398, 2.736, 13.304], [-4.139, -0.751, 13.322], [-1.094, 1.884, 13.679], [-5.701, 1.018, 13.396], [-2.664, 3.764, 13.712], [-4.172, 5.594, 13.359], [-4.967, 3.249, 13.371], [-6.559, -1.198, 13.596], [-1.85, -0.348, 13.528], [-3.419, 1.462, 14.79], [-4.961, -3.087, 14.409], [-1.831, 6.017, 15.013], [-0.678, 0.472, 15.474], [-4.093, 4.259, 15.426], [-5.42, -0.295, 15.422], [-6.015, 2.454, 15.872], [-1.233, 3.23, 15.972], [-2.946, -1.264, 15.895], [-6.001, -3.98, 17.456], [-2.899, 5.095, 17.36], [-4.434, 0.575, 17.431], [-2.083, 7.36, 17.471], [-3.661, 2.845, 17.369], [-5.221, -1.704, 17.402], [-2.075, 1.014, 17.397], [-5.238, 4.658, 17.453], [-6.796, 0.102, 17.407], [-5.976, 2.415, 18.871], [-1.362, 3.308, 18.913], [-2.874, -1.296, 18.896], [-3.365, 1.519, 19.383], [-4.939, -3.03, 19.407], [-1.884, 5.921, 19.374], [-0.782, 0.579, 19.948], [-3.938, 4.219, 20.352], [-5.498, -0.355, 19.982]]}, "structure_relaxed_in_r2scan": {"lattice_angstrom": [[-1.573, 8.172, 0.0], [-6.291, -5.448, 0.0], [-0.999, -1.135, 35.67]], "species": ["Ni", "Ni", "Ni", "Ni", "Ni", "Ni", "Ni", "Ni", "Ni", "Sc", "Sc", "Ni", "Ni", "Ni", "Sc", "Sc", "Sc", "N", "N", "N", "N", "N", "N", "N", "Sc", "Ga", "Ga", "Ga", "Ga", "Ga", "N", "N", "N", "N", "N", "N", "N", "Al", "Al", "Al", "Al", "Al", "Al", "Al", "N", "N", "N", "N", "N", "N", "N", "Ga", "Ga", "Ga", "Ga", "Ga", "Ga", "Ga", "N", "N", "N", "N", "N", "N", "N", "Al", "Al", "Al", "Al", "Al", "Al", "Al", "N", "N", "N", "N", "N", "N", "N", "Ga", "Ga", "Ga", "Ga", "Ga", "Ga", "Ga", "N", "N", "N", "N", "N", "N", "N", "Al", "Al", "Al", "Al", "Al", "Al", "Al", "N", "N", "N", "N", "N", "N", "N", "Ga", "Ga", "Ga", "Ga", "Ga", "Ga", "Ga", "Al", "Al", "Al", "N", "N", "N", "N", "N", "N", "Al", "Al", "Al", "Al", "N", "Sc", "Sc", "N", "N", "N", "N", "N", "Sc", "Sc", "Sc", "Ni", "N", "Ni", "Ni", "Sc", "Sc", "Ni", "Ni", "Ni", "Ni", "Ni", "Ni", "Ni", "Ni", "Ni", "Sc", "Sc", "Sc", "Ni", "Ni", "Ni", "Sc", "Sc", "Sc", "Ni", "Ni", "Ni", "Ni", "Ni", "Ni", "Ni", "Ni", "Ni", "Sc", "Sc", "Sc", "Ni", "Ni", "Ni", "Sc", "Sc", "Sc"], "cartesian_positions_angstrom": [[-3.786, 3.043, -14.37], [-6.129, 2.613, -14.368], [-5.261, -1.501, -14.296], [-0.611, -0.458, -14.288], [-6.772, 0.298, -14.263], [-5.338, 4.853, -14.283], [-2.935, -0.939, -14.229], [-1.281, 3.52, -14.203], [-2.165, 1.308, -14.253], [-6.057, -3.731, -12.566], [-4.421, 0.784, -12.5], [-5.227, 3.376, -12.433], [-1.912, 0.092, -12.252], [-6.197, -1.059, -12.194], [-1.462, 6.576, -12.12], [-2.712, 3.524, -12.031], [-3.27, -2.264, -11.911], [-4.371, 2.427, -11.081], [-5.101, -2.493, -10.9], [-2.942, 5.504, -10.897], [-0.108, 0.143, -10.709], [-6.314, 0.205, -10.583], [-3.149, -0.126, -10.608], [-1.6, 2.79, -10.398], [-6.081, 2.205, -9.938], [-4.812, -0.869, -9.864], [-1.553, -0.965, -9.862], [-3.086, 1.732, -9.843], [-6.318, -3.535, -9.815], [-1.557, 4.645, -9.799], [-1.562, -0.923, -7.923], [-4.735, -0.914, -7.92], [-3.159, 1.792, -7.894], [-6.284, -3.632, -7.889], [-1.572, 4.575, -7.874], [-6.268, 1.844, -7.848], [-4.725, 4.516, -7.809], [-4.671, -2.754, -7.334], [-3.201, 5.415, -7.33], [-1.579, 2.735, -7.34], [-3.152, -0.021, -7.332], [-6.286, 0.038, -7.313], [-7.848, 2.716, -7.31], [-4.711, 2.766, -7.274], [-4.73, -2.716, -5.415], [-6.288, -0.001, -5.416], [-3.143, -0.011, -5.436], [-4.707, 2.71, -5.377], [-0.007, 0.006, -5.417], [-1.579, 2.725, -5.439], [-3.136, 5.456, -5.414], [-6.294, -3.624, -4.77], [-1.574, 4.542, -4.771], [-4.72, -0.911, -4.765], [-6.291, 1.816, -4.766], [-1.571, -0.912, -4.764], [-3.139, 1.806, -4.764], [-4.718, 4.545, -4.784], [-6.291, -3.632, -2.798], [-1.573, 4.54, -2.798], [-4.718, -0.908, -2.798], [-6.291, 1.816, -2.798], [-1.573, -0.908, -2.798], [-3.145, 1.816, -2.798], [-4.718, 4.54, -2.798], [-4.718, -2.724, -2.226], [-6.291, 0.0, -2.226], [-3.145, 0.0, -2.226], [-4.718, 2.724, -2.226], [0.0, 0.0, -2.226], [-1.573, 2.724, -2.226], [-3.145, 5.448, -2.226], [-4.718, -2.724, -0.334], [-6.291, 0.0, -0.334], [-3.145, 0.0, -0.334], [-4.718, 2.724, -0.334], [0.0, 0.0, -0.334], [-1.573, 2.724, -0.334], [-3.145, 5.448, -0.334], [-6.291, -3.632, 0.334], [-1.573, 4.54, 0.334], [-4.718, -0.908, 0.334], [-6.291, 1.816, 0.334], [-1.573, -0.908, 0.334], [-3.145, 1.816, 0.334], [-4.718, 4.54, 0.334], [-6.291, -3.632, 2.3], [-1.573, 4.54, 2.3], [-4.718, -0.908, 2.3], [-6.291, 1.816, 2.3], [-1.573, -0.908, 2.3], [-3.145, 1.816, 2.3], [-4.718, 4.54, 2.3], [-4.718, -2.724, 2.872], [-6.291, 0.0, 2.872], [-3.145, 0.0, 2.872], [-4.718, 2.724, 2.872], [0.0, 0.0, 2.872], [-1.573, 2.724, 2.872], [-3.145, 5.448, 2.872], [-4.671, -2.68, 4.75], [-6.274, -0.057, 4.782], [-3.17, -0.0, 4.758], [-4.698, 2.717, 4.747], [0.018, -0.018, 4.914], [-1.6, 2.742, 4.744], [-3.174, 5.411, 4.76], [-6.271, -3.498, 5.307], [-1.596, 4.546, 5.465], [-4.689, -0.906, 5.559], [-6.158, 1.723, 5.406], [-1.673, -0.972, 5.371], [-3.144, 1.802, 5.452], [-4.752, 4.501, 5.472], [-1.546, 2.592, 7.899], [-3.288, 5.429, 7.924], [-7.812, 2.757, 7.054], [-1.636, 4.526, 7.406], [-6.246, -3.607, 7.242], [-1.53, -0.915, 7.358], [-3.168, 1.783, 7.359], [-4.802, 4.499, 7.41], [-6.275, 1.8, 7.415], [-6.312, -0.02, 8.082], [-4.682, 2.697, 8.155], [-4.768, -2.733, 8.131], [-3.019, 0.077, 8.203], [-4.665, -0.883, 7.55], [-1.958, 4.062, 9.974], [-1.99, 7.133, 9.626], [-2.286, 0.332, 9.924], [-6.708, 0.103, 9.884], [-4.971, -2.803, 9.953], [-4.384, 2.745, 9.987], [-3.321, 5.624, 9.835], [-5.383, -1.035, 11.058], [-6.643, -3.902, 10.642], [-4.874, 4.608, 10.925], [-5.883, 2.246, 11.184], [-7.705, 2.381, 11.464], [-2.631, -1.004, 11.347], [-1.314, 3.244, 11.996], [-3.334, 1.559, 11.365], [-1.814, 5.908, 12.183], [-7.42, 2.822, 13.286], [-4.165, -0.71, 13.394], [-1.157, 1.892, 13.722], [-5.752, 1.056, 13.472], [-2.714, 3.788, 13.641], [-4.212, 5.615, 13.41], [-5.015, 3.266, 13.417], [-6.575, -1.148, 13.676], [-1.883, -0.338, 13.589], [-3.449, 1.5, 14.857], [-4.977, -3.043, 14.486], [-1.845, 6.027, 15.126], [-0.694, 0.489, 15.502], [-4.061, 4.262, 15.45], [-5.437, -0.261, 15.481], [-6.04, 2.496, 15.936], [-1.243, 3.232, 16.008], [-2.961, -1.241, 15.949], [-6.012, -3.958, 17.487], [-2.907, 5.098, 17.419], [-4.444, 0.584, 17.49], [-2.092, 7.382, 17.519], [-3.66, 2.851, 17.409], [-5.234, -1.69, 17.449], [-2.096, 1.016, 17.429], [-5.238, 4.664, 17.481], [-6.799, 0.123, 17.461], [-5.97, 2.426, 18.9], [-1.353, 3.322, 18.931], [-2.852, -1.298, 18.917], [-3.352, 1.518, 19.442], [-4.939, -3.032, 19.45], [-1.864, 5.944, 19.433], [-0.774, 0.587, 19.956], [-3.929, 4.223, 20.343], [-5.489, -0.345, 19.98]]}}], "notes_on_the_results": {"notes": ["in cells 1 and 2 one or more of the contact's atoms have at least four N neighbours, as in their nitride, which the mixed layer's thickness can miss; the barrier is that of this reacted interface", "in cells 1 and 2 the two interfaces together hold much more N than the semiconductor's formula gives, as the search could add and remove atoms; a real contact with less N to draw on could have another barrier", "at electron barriers under 0.21 eV the Fermi level is inside r²SCAN's own conduction band, whose electrons may hold the barrier up", "in 1 of its 2 cells the two crystals have mixed, so the interface isn't abrupt: the barrier there is that of the mixed layer found, and not of the contact's own crystal and face, and the interface energy includes the heat of that reaction, as far as this thin cell and short search let it go", "the search could add or remove atoms at the chemical potentials given, as if from a reservoir, and the interface energy includes what that gained; had the two crystals been their only source, with pure elements left over or the alloy's proportions shifted, the same cells would give 1.43 J/m², or less if those elements reacted in turn"]}, "run_times": ["structure search with the learned potential PET-MAD, 2 runs (180 to 194 atoms): 1,224 to 1,364 s each on 16 vCPUs (AMD EPYC).", "r²SCAN relaxation in our DFT code, 2 runs (180 to 194 atoms): 396 to 505 s each on 16 vCPUs (AMD EPYC).", "r²SCAN single point in our DFT code (194 atoms): 1,933 s on 16 vCPUs (AMD EPYC).", "r²SCAN single point in our DFT code (180 atoms): 266 s on 16 vCPUs (Intel Xeon)."]}